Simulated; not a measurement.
{"formula": "Li3Dy2TmSe6", "space_group": "C2/m", "property": "effective masses", "method": {"name": "r²SCAN without spin–orbit coupling or phonons, as the bare bands' conductivity masses, averaged over each edge's carriers at 300 K", "program": "Our DFT code and BoltzTraP2 26.3.1", "known_error": "We have no test with 4f electrons in the core, and in our tests against HSE06 with spin–orbit coupling, r²SCAN's mean masses were 8% off for the electrons of 12 semiconductors and 13% off for the holes of nine, which were mostly too light."}, "notes": ["A carrier's mass is the harmonic mean over directions.", "The distance to the next band is the least at one k-point, among the states within 0.1 eV of the edge.", "Real 4f levels, which are left out, can lie within the gap, and then take the place of a band edge.", "Coordinates of k are in the reciprocal axes of the conventional cell.", "The remaining notes are on the crystal's structure and ground state.", "Dy and Tm are calculated as trivalent, with their 4f electrons held in the core, so those moments and levels are left out. Their PAW files are pslibrary's, regenerated with an added f projector that was set by agreement with VASP.", "Tm's empty 4f level may really lie below the conduction band, and narrow the gap.", "The gap in r²SCAN is typically 20 to 30% too narrow, by our tests."], "structure": {"cell": {"a": 6.992, "b": 12.112, "c": 6.887, "beta": 109.78}, "sites": [["Li", "2a", 0, 0, 0], ["Li", "4g", 0, 0.3341, 0], ["Dy", "4h", 0, 0.1667, 0.5], ["Tm", "2d", 0, 0.5, 0.5], ["Se", "4i", 0.2533, 0, 0.7499], ["Se", "8j", 0.2485, 0.335, 0.7505]], "relaxed_in": "r²SCAN", "starting_structure": "a calculated one from the Alexandria database"}, "values": {"electron_mass_mₑ": 0.44, "electron_masses_by_direction_mₑ": {"along a": 0.41, "along b": 0.41, "normal to the ab plane": 0.54}, "electron_density_of_states_mass_mₑ": 1.2, "effective_density_of_conduction_states_at_300_K_per_cm3": 3.1e+19, "conduction_bottom_at": "zone-boundary point k = (0.5, 0.5, −0.5)", "distance_to_the_next_conduction_band_eV": 0.57, "hole_mass_mₑ": 0.77, "hole_masses_by_direction_mₑ": {"normal to the ab plane": 0.36, "along a": 1.8, "along b": 1.8}, "hole_density_of_states_mass_mₑ": 2.2, "effective_density_of_valence_states_at_300_K_per_cm3": 8.1e+19, "valence_top_at": "near k = (0, 0.24, 0)", "distance_to_the_next_valence_band_eV": 0.0}, "ground_state": {"method": "r²SCAN", "program": "our DFT code", "energy_above_hull_meV_per_atom": 0, "magnetic_order_without_4f_moments": "none"}, "notes_on_the_results": {"notes": ["The valence band comes within 0.02 eV of its top at a point near k = (0.12, 0.14, −0.03) too."]}, "run_times": {"this_property": ["Our DFT code, r²SCAN single point with band energies, 6 runs (12 atoms, 36 k-points): from 13 s (bands at 136 k-points) to 33 s (bands at 289 k-points) on 16 vCPUs (Intel Xeon), summing to 2.2 min.", "Our DFT code, r²SCAN single point with band energies (12 atoms, 36 k-points, bands at 1 k-point): 11 s on 4 vCPUs (Intel Xeon).", "BoltzTraP2, band interpolation and Boltzmann transport (12 atoms, 5 bands, 716 irreducible k-points): 22 s on 4 vCPUs (AMD EPYC).", "Together these used 37 vCPU-minutes."]}}